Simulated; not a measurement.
{"formula": "Na3Li2TlI6", "space_group": "C2/m", "property": "Bader charges", "method": {"name": "r²SCAN+rVV10, with Bader's analysis of the density", "program": "our DFT code", "known_error": "In our tests on over 100 crystals, our DFT code's and VASP's mean charges of an element differed by 0.01 e in the median, and by about 0.3 e at most, in perchlorates, where our DFT code's match a calculation with all the electrons."}, "notes": ["Sites are numbered by element in the order of the structure's list, and are given only where an element's atoms differ by 0.05 e or more.", "A Bader charge is not an oxidation state: in a salt it's usually smaller, and in an alloy it also counts how the atoms share the space.", "Our own script averages the atoms' charges, and gives any maximum of the density on a bond between two like atoms of a non-metal or metalloid to those atoms.", "The values leave out spin–orbit coupling.", "The remaining notes are on the crystal's structure and ground state.", "Without spin–orbit coupling, the gap in r²SCAN+rVV10 of a halide of Tl or Pb is typically about 10% too narrow.", "With spin–orbit coupling a gap in r²SCAN+rVV10 is usually too narrow, so it needn't be nearer the real one than the gap without."], "values": {"mean_charges_e": {"Na": 0.87, "Li": 0.92, "Tl": 0.55, "I": -0.83}, "charges_of_unlike_sites_e": {"I1": -0.9, "I2": -0.83, "I3": -0.77}, "mean_basin_volumes_Å3": {"Na": 10.3, "Li": 4.6, "Tl": 30.5, "I": 53.7}}, "structure": {"cell": {"a": 19.617, "b": 4.486, "c": 9.155, "beta": 102.83}, "sites": [["Na", "2a", 0, 0, 0], ["Na", "4i", 0.3379, 0, 0.6673], ["Li", "4i", 0.3256, 0, 0.1553], ["Tl", "2c", 0, 0, 0.5], ["I", "4i", 0.1706, 0, 0.0745], ["I", "4i", 0.1751, 0, 0.6033], ["I", "4i", 0.506, 0, 0.7742]], "relaxed_in": "r²SCAN+rVV10", "starting_structure": "a calculated one from the Alexandria database"}, "ground_state": {"method": "r²SCAN+rVV10", "program": "our DFT code", "energy_above_hull_meV_per_atom": 35, "magnetic_order": "none"}, "run_times": {"this_property": ["Our DFT code, r²SCAN+rVV10 single point with Bader charges (12 atoms, 108 k-points): 11 s on 16 vCPUs (AMD EPYC)."]}}